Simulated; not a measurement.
{"series": "The ions of TaF3X, in the gas", "what_changes": "the ligand X", "about": "These values are gathered from the members' own records, and the series may have further members that aren't given here. A pair of members is compared in the methods that have both. The methods disagree on it if two put it in opposite orders, each by more than any stated margin, and it's otherwise too close to tell if one is within that margin. Signs are counted likewise. A percentage is null where the mean size is within the margin. Agreement between methods doesn't show that they're right.", "quantities": [{"quantity": "the vertical ionisation energy, in eV", "methods_and_checks": ["Single points in PySCF, in a triple-zeta basis with diffuse functions (quadruple zeta for CCSD(T)), on ωB97X-D3(BJ) structures, with a shared spin–orbit shift and, unless the value is vertical, zero-point energy. A member may never have been made. The check that follows covers only the members that are marked as within it. On 24 measured vertical ionisation energies of transition metals' compounds (d⁰ and d¹⁰ halides and oxides, metallocenes and two carbonyls), ωB97M-V is off by a mean of 0.22 eV (2.3%), which passes the limit of 5% that was set beforehand, as do its trends."], "members": [{"member": "TaHF3 (X = H)", "ωB97M-V": 8.56, "PBE0-D3(BJ)": 8.55, "r²SCAN-D4": 8.47, "B2GP-PLYP-D3(BJ)": 8.46, "CCSD(T)": 8.45}, {"member": "TaF3Cl (X = Cl)", "ωB97M-V": 8.74, "PBE0-D3(BJ)": 8.69, "r²SCAN-D4": 8.58, "B2GP-PLYP-D3(BJ)": 8.59, "CCSD(T)": 8.62}, {"member": "TaF3(NH2) (X = NH2, amido)", "ωB97M-V": 7.96, "PBE0-D3(BJ)": 7.94, "r²SCAN-D4": 7.83, "B2GP-PLYP-D3(BJ)": 7.84, "CCSD(T)": 7.87}, {"member": "TaF3(OH) (X = OH, hydroxo)", "ωB97M-V": 8.5, "PBE0-D3(BJ)": 8.49, "r²SCAN-D4": 8.39, "B2GP-PLYP-D3(BJ)": 8.39, "CCSD(T)": 8.41}], "agreement": {"margin": 0.05, "all methods": {"on_each_member's_sign": {"agree": 4, "disagree": 0}, "on_each_pair's_order": {"agree": 5, "disagree": 0, "too_close_to_tell": 1}}, "PBE0-D3(BJ) against ωB97M-V": {"on_each_member's_sign": {"agree": 4, "disagree": 0}, "on_each_pair's_order": {"agree": 6, "disagree": 0}, "mean_difference": -0.0225, "mean_absolute_difference_as_percent_of_the_mean_size": 0.3, "mean_absolute_difference_in_changes_between_members_as_percent_of_their_mean_size": 5.4}, "r²SCAN-D4 against ωB97M-V": {"on_each_member's_sign": {"agree": 4, "disagree": 0}, "on_each_pair's_order": {"agree": 6, "disagree": 0}, "mean_difference": -0.122, "mean_absolute_difference_as_percent_of_the_mean_size": 1.5, "mean_absolute_difference_in_changes_between_members_as_percent_of_their_mean_size": 9.6}, "B2GP-PLYP-D3(BJ) against ωB97M-V": {"on_each_member's_sign": {"agree": 4, "disagree": 0}, "on_each_pair's_order": {"agree": 6, "disagree": 0}, "mean_difference": -0.12, "mean_absolute_difference_as_percent_of_the_mean_size": 1.4, "mean_absolute_difference_in_changes_between_members_as_percent_of_their_mean_size": 6.7}, "CCSD(T) against ωB97M-V": {"on_each_member's_sign": {"agree": 4, "disagree": 0}, "on_each_pair's_order": {"agree": 5, "disagree": 0, "too_close_to_tell": 1}, "mean_difference": -0.103, "mean_absolute_difference_as_percent_of_the_mean_size": 1.2, "mean_absolute_difference_in_changes_between_members_as_percent_of_their_mean_size": 4.6}}}, {"quantity": "the adiabatic ionisation energy, in eV", "methods_and_checks": ["Single points in PySCF, in a triple-zeta basis with diffuse functions (quadruple zeta for CCSD(T)), on ωB97X-D3(BJ) structures, with a shared spin–orbit shift and, unless the value is vertical, zero-point energy. A member may never have been made. Each ion has the lowest form that any start reached. Other isomers weren't searched for, and may lie lower. The check that follows covers only the members that are marked as within it. On 23 measured adiabatic ionisation energies of transition metals' compounds (small oxides, carbonyls, Cp compounds and three monofluorides), ωB97M-V is off by a mean of 0.22 eV (2.9%), which passes the limit of 5% that was set beforehand, as do its trends."], "members": [{"member": "TaHF3 (X = H)", "ωB97M-V": 7.68, "PBE0-D3(BJ)": 7.65, "r²SCAN-D4": 7.6, "B2GP-PLYP-D3(BJ)": 7.61, "CCSD(T)": 7.64}, {"member": "TaF3Cl (X = Cl)", "ωB97M-V": 7.54, "PBE0-D3(BJ)": 7.47, "r²SCAN-D4": 7.4, "B2GP-PLYP-D3(BJ)": 7.44, "CCSD(T)": 7.49}, {"member": "TaF3(NH2) (X = NH2, amido)", "ωB97M-V": 6.8, "PBE0-D3(BJ)": 6.75, "r²SCAN-D4": 6.68, "B2GP-PLYP-D3(BJ)": 6.72, "CCSD(T)": 6.78}, {"member": "TaF3(OH) (X = OH, hydroxo)", "ωB97M-V": 7.0, "PBE0-D3(BJ)": 6.96, "r²SCAN-D4": 6.92, "B2GP-PLYP-D3(BJ)": 6.93, "CCSD(T)": 6.98}], "agreement": {"margin": 0.05, "all methods": {"on_each_member's_sign": {"agree": 4, "disagree": 0}, "on_each_pair's_order": {"agree": 6, "disagree": 0}}, "PBE0-D3(BJ) against ωB97M-V": {"on_each_member's_sign": {"agree": 4, "disagree": 0}, "on_each_pair's_order": {"agree": 6, "disagree": 0}, "mean_difference": -0.0475, "mean_absolute_difference_as_percent_of_the_mean_size": 0.7, "mean_absolute_difference_in_changes_between_members_as_percent_of_their_mean_size": 4.1}, "r²SCAN-D4 against ωB97M-V": {"on_each_member's_sign": {"agree": 4, "disagree": 0}, "on_each_pair's_order": {"agree": 6, "disagree": 0}, "mean_difference": -0.105, "mean_absolute_difference_as_percent_of_the_mean_size": 1.4, "mean_absolute_difference_in_changes_between_members_as_percent_of_their_mean_size": 6.9}, "B2GP-PLYP-D3(BJ) against ωB97M-V": {"on_each_member's_sign": {"agree": 4, "disagree": 0}, "on_each_pair's_order": {"agree": 6, "disagree": 0}, "mean_difference": -0.08, "mean_absolute_difference_as_percent_of_the_mean_size": 1.1, "mean_absolute_difference_in_changes_between_members_as_percent_of_their_mean_size": 3.1}, "CCSD(T) against ωB97M-V": {"on_each_member's_sign": {"agree": 4, "disagree": 0}, "on_each_pair's_order": {"agree": 6, "disagree": 0}, "mean_difference": -0.0325, "mean_absolute_difference_as_percent_of_the_mean_size": 0.4, "mean_absolute_difference_in_changes_between_members_as_percent_of_their_mean_size": 3.5}}}, {"quantity": "the adiabatic electron affinity, in eV", "methods_and_checks": ["Single points in PySCF, in a triple-zeta basis with diffuse functions (quadruple zeta for CCSD(T)), on ωB97X-D3(BJ) structures, with a shared spin–orbit shift and, unless the value is vertical, zero-point energy. A member may never have been made. Each ion has the lowest form that any start reached. Other isomers weren't searched for, and may lie lower. The check that follows covers only the members that are marked as within it. On 36 measured adiabatic electron affinities of transition metals' compounds (mostly oxides and carbonyls, with only two halides), ωB97M-V is off by a mean of 0.20 eV (9.8%), which passes the limit of 12% that was set beforehand, as do its trends."], "members": [{"member": "TaHF3 (X = H)", "ωB97M-V": 1.24, "PBE0-D3(BJ)": 1.06, "r²SCAN-D4": 1.01, "B2GP-PLYP-D3(BJ)": 1.22, "CCSD(T)": 1.34}, {"member": "TaF3Cl (X = Cl)", "ωB97M-V": 2.0, "PBE0-D3(BJ)": 1.76, "r²SCAN-D4": 1.69, "B2GP-PLYP-D3(BJ)": 1.96, "CCSD(T)": 2.09}, {"member": "TaF3(NH2) (X = NH2, amido)", "ωB97M-V": 1.47, "PBE0-D3(BJ)": 1.24, "r²SCAN-D4": 1.21, "B2GP-PLYP-D3(BJ)": 1.46, "CCSD(T)": 1.61}, {"member": "TaF3(OH) (X = OH, hydroxo)", "ωB97M-V": 1.56, "PBE0-D3(BJ)": 1.34, "r²SCAN-D4": 1.27, "B2GP-PLYP-D3(BJ)": 1.52, "CCSD(T)": 1.66}], "agreement": {"margin": 0.05, "all methods": {"on_each_member's_sign": {"agree": 4, "disagree": 0}, "on_each_pair's_order": {"agree": 5, "disagree": 0, "too_close_to_tell": 1}}, "PBE0-D3(BJ) against ωB97M-V": {"on_each_member's_sign": {"agree": 4, "disagree": 0}, "on_each_pair's_order": {"agree": 6, "disagree": 0}, "mean_difference": -0.217, "mean_absolute_difference_as_percent_of_the_mean_size": 13.9, "mean_absolute_difference_in_changes_between_members_as_percent_of_their_mean_size": 8.0}, "r²SCAN-D4 against ωB97M-V": {"on_each_member's_sign": {"agree": 4, "disagree": 0}, "on_each_pair's_order": {"agree": 6, "disagree": 0}, "mean_difference": -0.273, "mean_absolute_difference_as_percent_of_the_mean_size": 17.4, "mean_absolute_difference_in_changes_between_members_as_percent_of_their_mean_size": 11.4}, "B2GP-PLYP-D3(BJ) against ωB97M-V": {"on_each_member's_sign": {"agree": 4, "disagree": 0}, "on_each_pair's_order": {"agree": 6, "disagree": 0}, "mean_difference": -0.0275, "mean_absolute_difference_as_percent_of_the_mean_size": 1.8, "mean_absolute_difference_in_changes_between_members_as_percent_of_their_mean_size": 4.6}, "CCSD(T) against ωB97M-V": {"on_each_member's_sign": {"agree": 4, "disagree": 0}, "on_each_pair's_order": {"agree": 5, "disagree": 0, "too_close_to_tell": 1}, "mean_difference": 0.107, "mean_absolute_difference_as_percent_of_the_mean_size": 6.9, "mean_absolute_difference_in_changes_between_members_as_percent_of_their_mean_size": 6.3}}}, {"quantity": "the peak of the total cross section for ionisation by electrons, in Å²", "methods_and_checks": ["The binary-encounter-Bethe (BEB) model, on PySCF's Hartree–Fock orbitals with its threshold moved to DFT's ionisation energy, or on G₀W₀'s levels from ωB97X-D3(BJ). Both have core potentials beyond Ne. On 1 measured peak cross section of a transition metal's compound, BEB on Hartree–Fock's levels is off by 0.30 Å² (2.0%), but that is too few to judge."], "members": [{"member": "TaHF3 (X = H)", "BEB on Hartree–Fock's levels": 6.98, "BEB on G₀W₀'s levels": 8.32}, {"member": "TaF3Cl (X = Cl)", "BEB on Hartree–Fock's levels": 9.08, "BEB on G₀W₀'s levels": 10.8}, {"member": "TaF3(NH2) (X = NH2, amido)", "BEB on Hartree–Fock's levels": 8.91, "BEB on G₀W₀'s levels": 10.7}, {"member": "TaF3(OH) (X = OH, hydroxo)", "BEB on Hartree–Fock's levels": 8.1, "BEB on G₀W₀'s levels": 9.81}], "agreement": {"BEB on G₀W₀'s levels against BEB on Hartree–Fock's levels": {"on_each_member's_sign": {"agree": 4, "disagree": 0}, "on_each_pair's_order": {"agree": 6, "disagree": 0}, "mean_difference": 1.64, "mean_absolute_difference_as_percent_of_the_mean_size": 19.8, "mean_absolute_difference_in_changes_between_members_as_percent_of_their_mean_size": 19.1}}}, {"quantity": "the mean static electronic polarisability, in Å³", "methods_and_checks": ["ωB97M-V without its VV10 term, in PySCF, with all electrons in x2c-TZVPPall and diffuse functions. The polarisability is the electronic part alone, from the dipole in small static fields. The check that follows covers only the members that are marked as within it. On 16 measured polarisabilities (of hydrides, halides, three metallocenes and OsO4), ωB97M-V is off by a mean of 0.31 Å³ (3.6%), which passes the limit of 6% that was set beforehand, as do its trends."], "members": [{"member": "TaHF3 (X = H)", "ωB97M-V": 6.28}, {"member": "TaF3Cl (X = Cl)", "ωB97M-V": 8.06}, {"member": "TaF3(NH2) (X = NH2, amido)", "ωB97M-V": 7.54}, {"member": "TaF3(OH) (X = OH, hydroxo)", "ωB97M-V": 6.81}]}]}